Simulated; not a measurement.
{"formula": "YbAgO2", "space_group": "R-3m", "property": "electric field gradients and quadrupole couplings", "method": {"name": "r²SCAN", "program": "dft", "known_error": "In our tests on 74 crystals, none a known magnet or with a U, 83 quadrupole couplings lay typically 10% from the measured ones, but small ones can be far off, and in four salts with nearly degenerate d orbitals Fe's Mössbauer splittings were mostly 1.6 to 3 times too large."}, "notes": ["The gradients are for atoms at rest. Vzz is the tensor's principal value of largest size. A coupling is the size of eQVzz/h, for the isotope's tabulated quadrupole moment Q (Stone, IAEA, INDC(NDS)-0833, 2021).", "Spin–orbit coupling is left out, which can move the gradients at and beside Yb. In our tests it moved some heavy elements' by next to nothing, and Bi's in Bi₂Se₃ by over half.", "The gradients are those of the magnetic state, whose order, uneven filling of the orbitals or slight distortion can give a site a gradient or an asymmetry that the structure's symmetry forbids. Where it makes a site's atoms differ, the largest is given. An NQR line leaves out the hyperfine field of that order, which would split it.", "The remaining notes are on the crystal's structure and ground state.", "r²SCAN binds trivalent Yb too weakly, by about 0.6 eV for each Yb atom beyond its usual error, and divalent YbCl₂ by 0.4, in our tests against measurement. It also puts Yb's filled 4f levels too high, which narrows the gap of a compound of divalent Yb or closes it.", "Beside the open 4f shell of trivalent Ce, Eu or Yb, the gap in r²SCAN usually opens at the 4f levels, and was 4 to 8 times too narrow in our tests on five oxides.", "With spin–orbit coupling a gap in r²SCAN is usually too narrow, so it needn't be nearer the real one than the gap without.", "r²SCAN can choose the wrong magnetic order, or give one to a crystal that really has none."], "caution": "The crystal's structure or ground state is in some doubt; see the notes after the results.", "values": {"sites": {"Ag": {"Vzz_1e21_V_per_m2": -20.3, "asymmetry": 0.0}, "Yb": {"Vzz_1e21_V_per_m2": null}, "O": {"Vzz_1e21_V_per_m2": 6.19, "asymmetry": 0.0, "Vzz_axis": "along c (towards a neighbouring Ag)", "isotope": "17O", "quadrupole_coupling_size_MHz": 3.83, "highest_NQR_line_MHz": 1.15}}}, "structure": {"cell": {"a": 3.435, "c": 18.54}, "sites": [["Ag", "3a", 0, 0, 0], ["Yb", "3b", 0, 0, 0.5], ["O", "6c", 0, 0, 0.1111]], "relaxed_in": "r²SCAN", "starting_structure": "a calculated one from the Materials Project"}, "ground_state": {"method": "r²SCAN", "program": "dft", "energy_above_hull_meV_per_atom": 0, "magnetic_order": "antiferromagnetic", "kind_of_order_is_decided_in_this_method": false}, "notes_on_the_results": {"notes": ["In 10²¹ V/m², Vzz comes out as +18.5 (asymmetry 0.00) at Yb. That isn't given as a value, since the f shell may be partly filled, and this calculation can't be relied on for which of its orbitals are filled.", "By Löwdin's projections, O's p orbital along the axis of Vzz holds 1.59 electrons, and the two across it 1.72 each on average. These counts move charge from anions to cations, so they compare only between sites with like neighbours, and to about 0.03 electron. In our tests an imbalance of under 0.2 electron followed the gradient poorly.", "The remaining notes are on the crystal's structure and ground state.", "The magnetic order is undecided, since the lowest states are too close to rank with confidence.", "The gap depends on the order: in r²SCAN and on the same k-points, another state, with a net moment of 1.0 μB per formula unit, has a gap that is 0.16 eV narrower."]}, "run_times": {"this_property": ["r²SCAN single point with electric field gradients (8 atoms, 361 k-points, spin-polarised): 77 s on 4 vCPUs (Intel Xeon).", "r²SCAN single point (8 atoms, 361 k-points, spin-polarised): 79 s on 4 vCPUs (Intel Xeon).", "Together these used 10 vCPU-minutes."]}}